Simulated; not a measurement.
{"formula": "URh2Zn20", "space_group": "Fd-3m", "property": "magnetic ground state among collinear orders", "method": {"name": "r²SCAN", "program": "dft", "known_error": "On compounds of Ce, Yb and the actinides in our tests, it told rightly whether a magnet has a net moment or is an antiferromagnet in 29 of 41, and gave moments to 30 of 43 that have no magnetic order. Its competing phases and elements may have used any of our builds. Put on one zero, their energies agreed within 0.13 meV per atom in nine of ten, but about one magnetic run in fifty ended in another state."}, "notes": ["The moments are spins alone, and a site's is that within a sphere whose radius is about 0.4 of its atom's shortest bond.", "A label such as Zn1 counts that element's sites, in the structure's order.", "The values with spin–orbit coupling rest on a further run, with no atom moved and the spins started along c. All the others leave it out. A small change in an actinide's spin doesn't show that the coupling matters little.", "The polarisation is averaged over about 0.1 eV.", "A partly filled 5f shell has several states in r²SCAN, and a calculation can end in one that is up to 0.1 eV per atom above the lowest, with another gap and another ranking of the magnetic orders. In our tests, r²SCAN's volumes for metals with moments on uranium ran from 4% too small to 7% too large.", "The moments on uranium are the spins alone, without the orbital moment, which opposes the spin and is usually as large or larger. The real moments on uranium, and their order, may be quite different, and in many such metals they vanish.", "DFT can miss strong correlation in the 5f bands of uranium, so the real states at the Fermi level may be quite different.", "r²SCAN can give a metal moments that are too large, or that the real one lacks, and can choose the wrong order."], "caution": "Some of these results are doubtful; see the notes after them.", "structure": {"origin_choice": 2, "cell": {"a": 14.079}, "sites": [["U", "8a", 0.125, 0.125, 0.125], ["Rh", "16d", 0.5, 0.5, 0.5], ["Zn", "16c", 0, 0, 0], ["Zn", "48f", 0.4872, 0.125, 0.125], ["Zn", "96g", 0.0597, 0.0597, 0.3242]], "relaxed_in": "r²SCAN", "starting_structure": "a calculated one from the Materials Project"}, "values": {"magnetic_order": "ferromagnetic", "kind_of_order_is_decided_in_this_method": false, "net_moment_μB_per_formula_unit": 2.63, "magnetisation_T": 0.088, "site_moments_μB": {"U": 2.35, "Rh": -0.04, "Zn1": [0.05, 0.01]}, "spin_polarisation_at_fermi_level_percent": 21, "with_spin_orbit": {"sizes_of_spin_moments_μB": {"U": 2.13}, "net_spin_moment_μB_per_formula_unit": 2.29}, "without_it_on_the_same_k_points": {"sizes_of_spin_moments_μB": {"U": 2.33}, "net_spin_moment_μB_per_formula_unit": 2.47}, "list_of_orders_from_another_structure_or_filling": [{"order": "spins opposed in half of the U–U pairs at 6.10 Å", "energy_meV_per_magnetic_atom": -114}, {"order": "spins opposed in 3/4 of the U–U pairs at 6.10 Å", "energy_meV_per_magnetic_atom": -109}, {"order": "spins opposed in 1/4 of the U–U pairs at 6.10 Å", "energy_meV_per_magnetic_atom": -60}, {"order": "parallel spins", "energy_meV_per_magnetic_atom": 0}, {"order": "spins opposed in all of the U–U pairs at 6.10 Å", "energy_meV_per_magnetic_atom": 23}]}, "ground_state": {"method": "r²SCAN", "program": "dft", "energy_above_hull_meV_per_atom": 12}, "notes_on_the_results": {"notes": ["By their coarse meshes of k-points, the list's energies can be several meV off.", "The magnetic order is undecided, since the lowest states are too close to rank with confidence. One of them has opposed spins and no net moment, and the values are for another.", "This is the lowest state found from six collinear starts. The list's distances and energies, per U, are from rougher runs with fewer k-points, on the structure to which parallel spins first relaxed. With the two compared states relaxed and with the full k-points, the best other state (spins opposed in 3/4 of the pairs at 6.10 Å) lies 2.3 meV per U higher. The list leaves out the state without moments, which lies at +842.", "Parallel spins gain 107 meV per U by a distortion that changes the crystal's symmetry, to which an opposed order led, and the comparison allows for that. Much of that gain may come from another filling of the f orbitals, and not from the atoms' moves.", "A distortion to a lower symmetry shifts atoms by up to 0.04 Å, which is averaged out in the structure that is given.", "The list is from before parallel spins gained 107 meV per U, so its differences hold much of that gain, and aren't couplings of the spins."]}}